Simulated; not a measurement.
{"formula": "Y6RhAu5", "space_group": "Immm", "property": "Mössbauer parameters", "of": {"nucleus": "197Au"}, "method": {"name": "r²SCAN", "program": "dft", "known_error": "In our tests on ten salts, and no alloy, its splittings missed the measured ones by 0.4 mm/s on average, and by as much where they were small."}, "notes": ["The parameters are for atoms at rest. They are calculated with harder PAW data than usual. Velocities are for the γ ray of 77.3 keV. The splitting has the sign of eQVzz, for the ground level's tabulated quadrupole moment Q of +547 mb (Stone, IAEA, INDC(NDS)-0833, 2021). A site's number counts its element's sites in the structure's order.", "Spin–orbit coupling is left out, which can move the gradients at and beside Au. In our tests it moved some heavy elements' by next to nothing, and Bi's in Bi₂Se₃ by over half.", "The line was fitted to shifts from −1.47 to +2.45 mm/s, so one outside that range may be further off."], "caution": "Some of these results are doubtful; see the notes after them.", "structure": {"cell": {"a": 5.021, "b": 7.166, "c": 15.043}, "sites": [["Y", "4g", 0, 0.2423, 0], ["Y", "8l", 0, 0.2542, 0.3364], ["Rh", "2b", 0, 0.5, 0.5], ["Au", "2c", 0.5, 0.5, 0], ["Au", "4i", 0, 0, 0.1673], ["Au", "4j", 0.5, 0, 0.3355]], "relaxed_in": "r²SCAN", "starting_structure": "a calculated one from the Alexandria database"}, "values": {"sites": {"Au1": {"isomer_shift_mm_per_s": null}, "Au2": {"isomer_shift_mm_per_s": null}, "Au3": {"isomer_shift_mm_per_s": null}}}, "ground_state": {"method": "r²SCAN", "program": "dft", "energy_above_hull_meV_per_atom": 45, "magnetic_order": "none"}, "notes_on_the_results": {"notes": ["At Au1 the isomer shift comes out as +5.97 mm/s.", "At Au1 the calculation gives a quadrupole splitting of +0.02 mm/s, from Vzz = +0.135 along c and η = 0.64 (a coarser mesh of k-points changes it by 0.07 mm/s), with Vzz in 10²¹ V/m². The mesh changes the quadrupole splitting by more than its size, so it isn't given as a value.", "At Au2 the isomer shift comes out as +6.15 mm/s.", "At Au2 the quadrupole splitting comes out as 0.11 mm/s in size. That isn't given as a value, since a coarser mesh of k-points changes it by 0.15 mm/s.", "At Au3 the isomer shift comes out as +6.18 mm/s.", "At Au3 the quadrupole splitting comes out as 0.10 mm/s in size. That isn't given as a value, since a coarser mesh of k-points changes it by 0.14 mm/s.", "By Löwdin's projections, Au1's d orbitals hold 9.60 electrons, and dxy + dx²−y² − (dxz + dyz)/2 − dz² is +0.01, with z along the axis of Vzz. These counts move charge from anions to cations, so they compare only between sites with like neighbours, and to about 0.03 electron. A positive imbalance makes Vzz more positive, but uneven p orbitals, which aren't counted, often outweigh it.", "The isomer shift is against a source in Pt, from the density at the nucleus by a straight line that is fitted to the measured shifts of 12 sites. It misses those by nearly a fifth of their range, so the shift isn't given as a value."]}, "run_times": {"this_property": ["r²SCAN single point with electric field gradients (12 atoms, 648 k-points, 800 eV cutoff): 41 s on 16 vCPUs (AMD EPYC).", "r²SCAN single point with electric field gradients (12 atoms, 320 k-points, 800 eV cutoff): 73 s on 4 vCPUs (AMD EPYC).", "r²SCAN single point (12 atoms, 320 k-points): 42 s on 4 vCPUs (AMD EPYC).", "Together these used 19 vCPU-minutes."]}}